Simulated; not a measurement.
{"formula": "Si6O7Cl10", "space_group": "P2_1/m", "property": "effective masses", "method": {"name": "r²SCAN+rVV10 without spin–orbit coupling or phonons, as the bare bands' conductivity masses, averaged over each edge's carriers at 300 K", "program": "The DFT code and BoltzTraP2 26.3.1"}, "notes": ["A carrier's mass is the harmonic mean over directions.", "The distance to the next band is the least at one k-point, among the states within 0.1 eV of the edge.", "Coordinates of k are in the reciprocal axes of the conventional cell.", "The remaining notes are on the crystal's structure and ground state.", "In a crystal of molecules, the gap in r²SCAN+rVV10 was typically 35 to 45% narrower than by G₀W₀ in our tests."], "caution": "Some of these results are doubtful; see the notes after them.", "values": {"electron_mass_mₑ": 0.54, "electron_masses_by_direction_mₑ": {"at 10° from the normal to the bc plane": 0.47, "along b": 0.54, "at 10° from c": 0.63}, "electron_density_of_states_mass_mₑ": 0.53, "effective_density_of_conduction_states_at_300_K_per_cm3": 9.8e+18, "conduction_bottom_at": "Γ", "distance_to_the_next_conduction_band_eV": 0.15, "hole_mass_mₑ": 4.1, "hole_masses_by_direction_mₑ": {"along b": 2.9, "at 18° from [101]": 3.1, "along [10−1]": 16}, "hole_density_of_states_mass_mₑ": 4.1, "effective_density_of_valence_states_at_300_K_per_cm3": 2.1e+20, "valence_top_at": "zone-boundary point k = (0, 0, 0.5)", "distance_to_the_next_valence_band_eV": 0.0}, "structure": {"cell": {"a": 5.895, "b": 20.518, "c": 8.081, "beta": 99.09}, "sites": [["Si", "2e", 0.1261, 0.25, 0.2293], ["Si", "2e", 0.2759, 0.25, 0.8657], ["Si", "4f", 0.3684, 0.1187, 0.3097], ["Si", "4f", 0.5039, 0.1168, 0.9405], ["O", "2e", 0.1805, 0.25, 0.0413], ["O", "4f", 0.232, 0.186, 0.3271], ["O", "4f", 0.4309, 0.1859, 0.8535], ["O", "4f", 0.4385, 0.1147, 0.1257], ["Cl", "2e", 0.0085, 0.25, 0.6765], ["Cl", "2e", 0.7799, 0.25, 0.2213], ["Cl", "4f", 0.1659, 0.0426, 0.3455], ["Cl", "4f", 0.154, 0.6043, 0.0495], ["Cl", "4f", 0.3364, 0.0442, 0.8031], ["Cl", "4f", 0.3463, 0.6172, 0.5158]], "relaxed_in": "r²SCAN+rVV10", "starting_structure": "a measured one from the Crystallography Open Database"}, "ground_state": {"method": "r²SCAN+rVV10", "program": "dft", "energy_above_hull_meV_per_atom": 17, "magnetic_order": "none"}, "notes_on_the_results": {"notes": ["The remaining notes are on the crystal's structure and ground state.", "Its volume ends 6% smaller than in the measured structure from which it began. The calculation leaves out thermal and zero-point expansion."], "on_the_method": {"known_error": "We have no test on crystals of molecules or on bands as narrow as its holes', whose masses depend strongly on the functional, and whose real carriers often hop as small polarons."}}, "run_times": {"this_property": ["r²SCAN+rVV10 single point with band energies, 7 runs (46 atoms, 12 k-points): from 16 s (bands at 1 k-point) to 5.5 min (bands at 320 k-points) on 16 vCPUs (Intel Xeon), summing to 15 min.", "BoltzTraP2, band interpolation and Boltzmann transport (46 atoms, 15 bands, 568 irreducible k-points): 12 s on 4 vCPUs (AMD EPYC).", "Together these used 4.1 vCPU-hours."]}}